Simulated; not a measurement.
{"formula": "RbIrF6", "space_group": "R-3m", "property": "band gap", "method": {"name": "HSE06, without phonons or spin–orbit coupling", "program": "dft", "known_error": "In our one test on a magnet of a 4d or 5d metal HSE06's gap was about 2 eV wider than the measured one, and in 44 magnetic insulators of 3d metals it missed by 0.7 eV on average."}, "notes": ["Whether the gap is direct is judged in the zone of the magnetic cell, which is twice as large as the crystal's primitive cell and folds its bands.", "Spin–orbit coupling, which is left out, may change this gap.", "The remaining notes are on the crystal's structure and ground state.", "The magnetic orders were compared without spin–orbit coupling, which is strong on Ir, and can change which is lowest.", "r²SCAN can choose the wrong magnetic order, or give one to a crystal that really has none."], "caution": "The crystal's structure or ground state is in some doubt; see the notes after the results.", "values": {"band_gap_eV": 2.02, "gap_type": "direct", "least_direct_gap_eV": 2.02, "band_gap_with_spin_orbit_eV": null}, "structure": {"cell": {"a": 7.763, "c": 7.515}, "sites": [["Rb", "3a", 0, 0, 0], ["Ir", "3b", 0, 0, 0.5], ["F", "18h", 0.1149, 0.8851, 0.6448]], "relaxed_in": "r²SCAN", "starting_structure": "a calculated one, made by putting other elements into a structure from the Materials Project or the Crystallography Open Database and relaxing it with the learned potential PET-OMat"}, "ground_state": {"method": "r²SCAN", "program": "dft", "energy_above_hull_meV_per_atom": 0, "band_gap_eV": 0.5, "band_gap_with_spin_orbit_eV": 0.46, "magnetic_order": "antiferromagnetic"}, "notes_on_the_results": {"notes": ["HSE06 with spin–orbit coupling isn't set up here for magnets. The change that the coupling makes in r²SCAN would leave a gap of 1.98 eV, but what it does to this partly filled shell there needn't hold in HSE06.", "The remaining notes are on the crystal's structure and ground state.", "By the formula's charges, its Ir has four 5d electrons, and in an octahedron spin–orbit coupling usually leaves such an ion with no moment (J = 0). So the real crystal may well have no moments on Ir, and no order of them. In our tests K₂OsBr₆ and Ba₂YIrO₆ kept their moments even with the coupling, though both are really non-magnetic (Warzanowski et al., doi:10.1103/PhysRevB.108.125120, 2023; and Hammerath et al., arXiv:1707.06027, 2017)."]}, "run_times": {"this_property": ["HSE06 single point with band energies (16 atoms, 3×3×3 k-mesh, bands at 3 k-points, spin-polarised): 22 s on 16 vCPUs (AMD EPYC)."]}}